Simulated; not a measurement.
{"formula": "Cs2Ni3S4", "space_group": "P6_3/mmc", "property": "point defect", "of": {"defect": "interstitial Li"}, "method": {"name": "r²SCAN+rVV10 supercell at one k-point, searched from several starting structures in PBEsol, corrected for its size, and set against HSE06's band edges", "program": "VASP 6.6.1, with our DFT code for the band edges and the permittivity, and pydefect 0.10.1 for the correction"}, "notes": ["Charges from +1 to −1 were calculated, in a supercell of 54 atoms whose images lie 10.1 Å apart. There, at one mean-value k-point, away from Γ, VASP relaxed seven defect structures with PBEsol, and then, with r²SCAN+rVV10, the best at each charge that the defect held. A relaxation stops, often at its first step in the second functional, once it is predicted to gain under 4 meV more in the first or 8 meV in the second, and that gain is counted. One that runs out of steps may have up to 50 meV left. The size correction (after Kumagai and Oba) uses a static permittivity of 6.4 to 8.9 by axis.", "The remaining notes are on the crystal's structure and ground state.", "The gap in r²SCAN+rVV10 is typically 20 to 30% too narrow, by our tests."], "caution": "Some of these results are doubtful; see the notes after them.", "values": {"host_band_gap_eV": 2.38, "stable_charges": [1, 0], "further_charges_may_be_stable": true, "transition_levels": [{"charges": "+1/0", "above_valence_band_eV": null, "below_conduction_band_eV": null}], "formation_energy_with_fermi_level_at_valence_band_top_eV": {"+1": 0.18, "0": null, "-1": 5.39}, "formation_energy_with_fermi_level_in_mid_gap_eV": 1.37, "growth_for_these_energies": {"favours_the_defect": "most", "chemical_potentials_from_elements_at_0_K_eV": {"Li": -1.57}, "in_equilibrium_with": ["elemental Ni", "solid Li₂S from the Materials Project", "solid CsLiS (structure by analogy)"]}, "unpaired_electrons": {"+1": 0, "0": 1}}, "structure": {"cell": {"a": 5.81, "c": 14.951}, "sites": [["Cs", "4f", "1/3", "2/3", 0.0877], ["Ni", "6h", 0.8337, 0.6674, 0.25], ["S", "4e", 0, 0, 0.1548], ["S", "4f", "1/3", "2/3", 0.6548]], "relaxed_in": "r²SCAN+rVV10", "starting_structure": "a calculated one from the Materials Project"}, "ground_state": {"method": "r²SCAN+rVV10", "program": "our DFT code", "energy_above_hull_meV_per_atom": 0, "magnetic_order": "none"}, "notes_on_the_results": {"notes": ["Aligned by the mean electrostatic potential, HSE06's valence-band top lies 0.76 eV below r²SCAN+rVV10's, and its conduction-band bottom 0.53 eV above r²SCAN+rVV10's, whose gap is 1.09 eV with the supercell's settings. Unless it is said below, a deep level stays put while those edges move, so its depth changes by that edge's shift.", "It isn't known whether the defect can turn negative.", "At a charge of +1, it has 2 S at 2.28 Å. At a charge of 0 the defect has the localised electron. 47% of its orbital is on one Ni, with 21% in all on three S nearby. The Ni's 4 bonds to S, of 2.19 Å, lengthen by 0.07 Å.", "From its element at 0 K, whatever else that would form, it costs 1.57 eV less.", "The following capture's numbers are only for information, and aren't settled, since the energy of one of its two charges isn't. At a charge of 0 the defect can capture a hole from the valence-band top, which frees 2.01 eV. The atoms then move, by 2.9 amu^½ Å in mass-weighted distance, and give 0.20 eV to phonons, so the emission peaks at 1.81 eV. By the forces that set off that motion, the phonons' mean energy is 35 meV, and so the Huang–Rhys factor is 5.7. That makes the band 0.20 eV wide at half its height in the cold, and 0.26 eV at 300 K. The two states' parabolas cross 4.1 eV up, which is the classical barrier to capture without light. Any error in HSE06's gap passes into these energies.", "At a charge of 0 the electron is loosely trapped. In our tests such ones came out up to 1.1 eV deeper than in HSE06, so that charge's energy and levels aren't settled.", "These numbers aren't settled, and are only for information. With the Fermi level at the valence-band top, the formation energy came out at 2.19 eV at a charge of 0. A localised carrier's energy is from an orbital of the distorted cell without it, and moves with its band edge from r²SCAN to HSE06. Counted from the valence-band top, the runs put the level (+1/0) at 2.01 eV.", "At a charge of −1, where it isn't stable, the last carriers may be the band's own, which only so small a cell holds near the defect. Only its likeliest places were calculated, so a lower one may have been missed. Only the nearest neighbours are listed, so longer bonds may be left out.", "Another form of this crystal is 3 meV per atom lower, so this one may be unstable to a distortion that this supercell can't hold."], "on_the_method": {"known_error": "This sort of defect wasn't checked systematically, but donors' levels deeper than 0.1 eV were 0.4 eV from measured ones on average, and anion vacancies' 0.6 eV; formation energies were 0.5 eV off for Schottky and Frenkel pairs, nearly all in halides, and a like calculation of neutral oxygen vacancies was 0.8 eV off."}}, "run_times": {"this_property": ["Our DFT code, r²SCAN single point, 2 runs (18 atoms): 14 s (32 k-points) and 19 s (147 k-points) on 4 vCPUs (AMD EPYC).", "Our DFT code, r²SCAN single point with band energies, 3 runs (18 atoms, 32 k-points): from 10 s (bands at 33 k-points) to 11 s (bands at 42 k-points) on 16 vCPUs (AMD EPYC), summing to 31 s.", "Our DFT code, HSE06 single point with band energies (18 atoms, 50 k-points, bands at 3 k-points): 3.4 min on 16 vCPUs (AMD EPYC).", "Our DFT code, r²SCAN single point with band energies (18 atoms, 50 k-points, bands at 4 k-points): 12 s on 4 vCPUs (AMD EPYC).", "Our DFT code, r²SCAN DFPT Γ-point phonons, permittivity and Born charges with their ground state (18 atoms, 81 k-points, further k-points of its own for the field's response): 85 s on 16 vCPUs (AMD EPYC).", "pydefect, finite-size charge corrections, 12 runs: 2 to 3 s each on 4 vCPUs (AMD EPYC), summing to 27 s.", "Its runs, timed or not, include those on the perfect crystal, and any on an element, but not those behind its hull of competing phases."]}}